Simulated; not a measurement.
{"formula": "TaCrRh6", "space_group": "P4/mmm", "property": "electric field gradients and quadrupole couplings", "method": {"name": "r²SCAN", "program": "dft", "known_error": "In our tests on 74 crystals, none a known magnet or with a U, 83 quadrupole couplings lay typically 10% from the measured ones, but small ones can be far off, and in four salts with nearly degenerate d orbitals Fe's Mössbauer splittings were mostly 1.6 to 3 times too large."}, "notes": ["Spin–orbit coupling is left out, which can move the gradients at and beside Ta. In our tests it moved some heavy elements' by next to nothing, and Bi's in Bi₂Se₃ by over half.", "The gradients are those of the magnetic state, whose order, uneven filling of the orbitals or slight distortion can give a site a gradient or an asymmetry that the structure's symmetry forbids.", "The remaining notes are on the crystal's structure and ground state.", "r²SCAN puts the magnetic metals Cr, Fe and Co too low in energy beside many of their compounds, so one that has been made can seem unstable, most of all where that element is among its competing phases.", "r²SCAN can give a metal moments that are too large, or that the real one lacks, and can choose the wrong order."], "caution": "Some of these results are doubtful; see the notes after them.", "values": {"sites": null}, "structure": {"cell": {"a": 5.422, "c": 3.819}, "sites": [["Ta", "1a", 0, 0, 0], ["Cr", "1c", 0.5, 0.5, 0], ["Rh", "2f", 0, 0.5, 0], ["Rh", "4k", 0.2525, 0.2525, 0.5]], "relaxed_in": "r²SCAN", "starting_structure": "a calculated one from the Alexandria database"}, "ground_state": {"method": "r²SCAN", "program": "dft", "energy_above_hull_meV_per_atom": 33, "magnetic_order": "antiferromagnetic"}, "notes_on_the_results": {"notes": ["The gradients are for atoms at rest. Vzz is the tensor's principal value of largest size, in 10²¹ V/m², and η its asymmetry. C_Q is the size of eQVzz/h, for ⁵³Cr, which has spin 3/2 and Q = −150 mb (Stone, IAEA, INDC(NDS)-0833, 2021). A site's number counts its element's sites in the structure's order. None is given as a value, since a gradient at Cr didn't settle.", "The gradient at Cr didn't settle, since its Vzz of about −0.05 changes by 0.08 on a coarser mesh of k-points.", "Vzz at other sites: Ta −1.72, Rh1 +3.13, Rh2 −1.98.", "At another element's site that isn't called unsure, a coarser mesh of k-points may change the gradient by up to a quarter, or by 0.04 × 10²¹ V/m² where it is small."]}, "run_times": {"this_property": ["r²SCAN single point with electric field gradients, 2 runs (16 atoms, spin-polarised): 41 s (400 k-points) and 56 s (792 k-points) on 16 vCPUs (AMD EPYC)."]}}